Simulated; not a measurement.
{"formula": "CdZnS2", "space_group": "Pmc2_1", "property": "point defect", "of": {"defect": "In on Cd's site"}, "method": {"name": "DD-RSH-CAM supercell at one k-point, with the atoms held where r²SCAN left them after a search in PBEsol, and corrected for its size", "program": "VASP 6.6.1, with our DFT code for the band gap and the permittivities, and pydefect 0.10.1 for the correction", "known_error": "Seventeen donors' levels were 0.19 eV from measured ones on average, but the six deeper than 0.1 eV were 0.4 off and the worst 1.7."}, "notes": ["Charges from +1 to −1 were calculated, in a supercell of 48 atoms whose images lie 9.5 Å apart. There, at one mean-value k-point, away from Γ, VASP relaxed eleven defect structures with PBEsol, and then, with r²SCAN, the best at each charge that the defect held. A relaxation stops, often at its first step in the second functional, once it is predicted to gain under 4 meV more in the first or 8 meV in the second, and that gain is counted. One that runs out of steps may have up to 50 meV left. The size correction (after Kumagai and Oba) uses a static permittivity of 8.6 to 9.1 by axis.", "VASP then ran DD-RSH-CAM on four of the defect's structures and on the perfect cell, with the atoms held. Those are the states that were stable in r²SCAN or might become so, and the hybrid hasn't tested any other charge. The valence-band top is the perfect cell's highest level, moved by r²SCAN's step from its k-point to the true top, and the gap of 3.3 eV is DD-RSH-CAM's by our DFT code. DD-RSH-CAM's share of exact exchange falls from 100% at short range to 18% at long range, which is the inverse of the crystal's electronic permittivity, and is half way between at 0.4 Å.", "Only the nearest neighbours are listed, so longer bonds may be left out.", "A shallow level's depth isn't the hybrid's own, since the model takes its mass and permittivity from the study in r²SCAN.", "The remaining notes are on the crystal's structure and ground state.", "The gap in r²SCAN is typically 20 to 30% too narrow, by our tests."], "caution": "Some of these results are doubtful; see the notes after them.", "structure": {"cell": {"a": 3.951, "b": 6.937, "c": 6.516}, "sites": [["Cd", "2a", 0, 0.1718, 0], ["Zn", "2b", 0.5, 0.338, 0.4961], ["S", "2a", 0, 0.1803, 0.3903], ["S", "2b", 0.5, 0.3533, 0.8548]], "relaxed_in": "r²SCAN", "starting_structure": "a calculated one from the Alexandria database"}, "values": {"host_band_gap_eV": 3.25, "stable_charges": [1, 0], "further_charges_may_be_stable": true, "transition_levels": [{"charges": "+1/0", "above_valence_band_eV": 3.22, "below_conduction_band_eV": 0.03, "kind": "shallow donor"}]}, "ground_state": {"method": "r²SCAN", "program": "our DFT code", "energy_above_hull_meV_per_atom": 13, "magnetic_order": "none"}, "notes_on_the_results": {"notes": ["As the Fermi level rises through the gap, the defect's charge goes from +1 to 0. (+1/0) is shallow: no deeper state of its electron was found, and a hydrogen-like model with a calculated band mass of 0.19 free-electron masses binds it by roughly 0.033 eV. No negative state was found to be stable in the gap (but no starting structure put a second electron into the first one's distortion).", "Counting from the valence-band top, the study from r²SCAN's energies, in HSE06's gap of 2.6 eV, has (+1/0) at 2.43 eV. That puts (+1/0) 0.19 eV below HSE06's conduction-band bottom. That study's energy at a charge of 0 isn't plain r²SCAN's, whose self-interaction tends to spread a carrier. The trapped electron's energy is taken from its orbital, as calculated in the same structure without that carrier. Not all of that study's levels are settled.", "At a charge of +1, it has 4 S at 2.49 Å, where Cd had 4 S at 2.54 Å.", "Another form of this crystal is 5 meV per atom lower, so this one may be unstable to a distortion that this supercell can't hold."]}, "run_times": {"this_property": ["Our DFT code, r²SCAN DFPT permittivity and Born charges with their ground state (8 atoms, 90 k-points, further k-points of its own for the field's response): 32 s on 16 vCPUs (AMD EPYC).", "Our DFT code, RPA@r²SCAN dielectric matrix at one q-point with its ground state (8 atoms, 2 k-points, 745 empty bands, 150 eV screening cutoff): 10 s on 16 vCPUs (AMD EPYC).", "Our DFT code, DD-RSH-CAM single point (8 atoms, 54 k-points): 31 s on 16 vCPUs (AMD EPYC).", "Our DFT code, r²SCAN single point (8 atoms, 54 k-points): 10 s on 4 vCPUs (AMD EPYC).", "Our DFT code, HSE06 single point (8 atoms, 54 k-points): 39 s on 16 vCPUs (AMD EPYC).", "Our DFT code, r²SCAN single point with band energies (8 atoms, 108 k-points, bands at 4 k-points): 12 s on 4 vCPUs (AMD EPYC).", "Our DFT code, r²SCAN DFPT Γ-point phonons, permittivity and Born charges with their ground state (8 atoms, 90 k-points, further k-points of its own for the field's response): 36 s on 16 vCPUs (AMD EPYC).", "pydefect, finite-size charge corrections, 18 runs: 2 to 4 s each on 4 vCPUs (Intel Xeon), summing to 41 s.", "Its runs, timed or not, include those on the perfect crystal, and the semilocal search for the defect's structures."]}}